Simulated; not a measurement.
{"formula": "SbSeI", "space_group": "Pnma", "property": "the gap and the moments in a hybrid functional", "method": {"name": "a hybrid functional, starting from the crystal as relaxed in r²SCAN+rVV10", "program": "dft", "settings": {"hybrid": "r2SCANh"}, "run_in": "r²SCANh", "as_run": ["The DFT code calculated the crystal as relaxed in r²SCAN+rVV10, with no atom moved, in r²SCANh, which has 10% exact exchange at every range, with the rest of exchange and correlation from r²SCAN."], "in_general": "Bands and any moments are made self-consistent in the hybrid from the ground state's magnetic order, with atoms held and without spin–orbit coupling. The less a crystal screens, the more exact exchange it needs. In our tests against 125 nonmagnetic solids' measured gaps, HSE06 was mostly nearer where PBE0 gave under 5 eV, which averaged 0.5 too wide. PBE0 was nearer above. Beyond 6.5 eV both fell short. The DFT code gives the levels and the moments, and our own scripts find the band edges among them.", "caveats": ["Spin–orbit coupling, which is left out, may narrow this gap. In our tests on 207 iodides, pooled over methods from PBE and r²SCAN to hybrids and G₀W₀, it took 0.2 eV off the gap in the median, and up to 0.5."]}, "notes": ["The DFT code calculated the crystal as relaxed in r²SCAN+rVV10, with no atom moved, in r²SCANh, which has 10% exact exchange at every range, with the rest of exchange and correlation from r²SCAN."], "values": {"band_gap_by_r²SCANh_in_eV": 2.09}, "structure": {"cell": {"a": 8.835, "b": 4.141, "c": 10.497}, "sites": [["Sb", "4c", 0.1154, 0.25, 0.1293], ["Se", "4c", 0.3357, 0.25, 0.4537], ["I", "4c", 0.015, 0.25, 0.6741]], "relaxed_in": "r²SCAN+rVV10", "starting_structure": "a measured one from the Crystallography Open Database"}, "notes_on_the_results": {"notes": ["Band gap (r²SCANh): 2.09 eV, indirect, from a point near k = (0, 0, 0.43) to a point near k = (0.37, 0, 0.43). At their nearest, the two edges' k-points lie 0.26 Å⁻¹ apart. The least direct gap is 2.14 eV, at a point near k = (0.27, 0, 0.36). Spin–orbit coupling, which is left out, may narrow this gap. In our tests on 207 iodides, pooled over methods from PBE and r²SCAN to hybrids and G₀W₀, it took 0.2 eV off the gap in the median, and up to 0.5. r²SCAN+rVV10's own gap is 1.62 eV, and its least direct gap is 1.67 eV. Here k is in the reciprocal axes of the conventional cell."]}, "run_times": {"this_calculation": ["r²SCANh single point with band energies (12 atoms, 32 k-points, bands at 7 k-points): 3.0 min on 16 vCPUs (AMD EPYC)."]}}